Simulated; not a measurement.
{"formula": "NbNi14Al", "space_group": "P4/mmm", "property": "magnetocrystalline anisotropy and orbital moments", "method": {"name": "r²SCAN with spin–orbit coupling, in the projected form, by second variation, summed by tetrahedra, without the spins' canting", "program": "dft", "known_error": "On 20 ferromagnetic metals in our tests, given their measured structures and orders, it had the measured easy direction for 16 and the anisotropy constant within a factor of two for 10, but another order can reverse its sign. r²SCAN has no unique form for spins that can tilt. On 60 random magnets with small cells, in the DFT code but with smearing, older PAW data and coarser k-meshes, the spin–orbit part in its multicollinear form, which we trust less, differed from the projected form's by a median of 21%, and had the other sign for 6."}, "notes": ["The anisotropy field is 2K/M, the magnetic hardness is √(K/μ₀M²), and the bound on the energy product is for a coercivity as large as that field.", "The anisotropy is for 0 K, and includes the dipolar energy. We haven't tested the orbital moments against measurements.", "An element's sites are numbered as they come in the structure.", "The remaining notes are on the crystal's structure and ground state.", "r²SCAN can give a metal moments that are too large, or that the real one lacks, and can choose the wrong order."], "values": {"anisotropy_constant_MJ_per_m3": 0.64, "anisotropy_energy_meV_per_magnetic_atom": 0.18, "easy_axis": "c", "direction_is_clear_of_the_k_point_error": true, "anisotropy_field_T": 3.8, "magnetic_hardness_parameter": 2.13, "bound_on_the_energy_product_kJ_per_m3": 35, "spin_magnetisation_T": 0.42, "orbital_moments_μB": {"spins along c": {"Nb": -0.006, "Ni1": 0.079, "Ni2": 0.084, "Ni3": 0.042, "Ni4": 0.005, "Ni5": 0.031}, "spins along a": {"Nb": -0.004, "Ni1": 0.084, "Ni2": 0.085, "Ni3": 0.049, "Ni4": 0.007, "Ni5": 0.025}}}, "structure": {"cell": {"a": 5.003, "c": 7.052}, "sites": [["Nb", "1a", 0, 0, 0], ["Ni", "1b", 0, 0, 0.5], ["Ni", "1d", 0.5, 0.5, 0.5], ["Ni", "2e", 0, 0.5, 0.5], ["Ni", "2f", 0, 0.5, 0], ["Ni", "8r", 0.2525, 0.2525, 0.2574], ["Al", "1c", 0.5, 0.5, 0]], "relaxed_in": "r²SCAN", "starting_structure": "a calculated one from the Alexandria database"}, "ground_state": {"method": "r²SCAN", "program": "dft", "energy_above_hull_meV_per_atom": 47, "magnetic_order": "ferromagnetic"}, "notes_on_the_results": {"notes": ["Spin–orbit coupling is added to the collinear state by second variation. In r²SCAN the spin moments within atomic spheres are Nb −0.14, Ni1 1.00, Ni2 0.79, Ni3 0.74, Ni4 0.15, Ni5 0.47 μB. The magnetic atoms are taken to be those of Ni1, Ni2 and Ni3.", "The easy axis is c. Spins at right angles to it, along a, cost 0.177 meV per magnetic atom more, so K = 0.64 MJ/m³, to within about 0.14 from the k-points and how they are summed.", "In meV per magnetic atom, the energy along a less that along c is made of +0.109 from spin–orbit coupling in second variation with smearing, +0.075 from removing the smearing and −0.007 from the dipolar fields between the atoms (without a sample's shape). Half the change in each element's spin–orbit energy is Nb −0.005, Ni +0.113, Al +0.000. That splits what two elements cause together equally between them, and would add up to the first part if second order were exact. The shares leave out what removing the smearing adds, so they are at best a rough guide to which element causes the anisotropy.", "Orbital moments are means over a site's atoms, projected on orthogonalised (Löwdin) atomic orbitals, in second variation, and positive where parallel to the atom's spin.", "The dipolar part is summed over the spin density of the run without spin–orbit coupling. It leaves out each atom's field on itself, taking an atom to be all the points that lie nearest to it.", "In its projected form, r²SCAN sees the spin density only along the direction that is being tested, so a tilt of the spins away from that direction has no exchange field. Symmetry lets the spins cant when they lie along some of these directions. The projected form leaves out the energy of that canting, which can exceed the whole anisotropy, and reverse its sign.", "By the DFT code's own check, the state without spin–orbit coupling may be unstable. No lower one was sought, and it could have another anisotropy.", "The finest k-mesh has 5,832 points. The directions' energies are summed on it by tetrahedra, which have no smearing but converge more slowly with the k-mesh. The density, the spin and orbital moments and the elements' shares have a Gaussian smearing of 0.1 eV. The PAW data and the cutoff, of 528 eV, are the defaults of the DFT code."]}, "run_times": {"this_property": ["r²SCAN single point (16 atoms, 216 k-points, spin-polarised): 52 s on 8 vCPUs (Intel Xeon).", "NumPy and SciPy, dipolar sum over the spin density: 11 s on 8 vCPUs (Intel Xeon).", "r²SCAN single point with force-theorem magnetic anisotropy, continued from the converged state, 2 runs (16 atoms, 216 k-points, spin-polarised): 8.5 min (1,728-point k-mesh for the non-self-consistent bands) and 16 min (5,832-point k-mesh for the non-self-consistent bands) on 8 vCPUs (Intel Xeon).", "Together these used 3.4 vCPU-hours."]}}